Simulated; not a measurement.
{"molecule": "Mo(PhEt)", "what": "How (ethylbenzene)molybdenum ionises, takes up an electron and breaks into ions, in the gas", "formula": "C8H10Mo", "ligands": {"PhEt": "ethylbenzene"}, "about": "Each species is calculated as one molecule in vacuum, in its lowest form found. Molecules are chosen to fill series, and some have never been made.", "series": ["The ions of MoL (L neutral), in the gas", "The ions of Mo(PhEt)(CO)ₙ, in the gas", "Ions by the loss of L from MoL (L neutral), in the gas", "Ions by the loss of PhEt from Mo(PhEt)(CO)ₙ, in the gas"], "method": {"program": "PySCF 2.15.1, with density fitting. Our own code converges most of its orbitals, by direct minimisation, moves the atoms, and does some of its sums in a faster order.", "structures": "Relaxed in ωB97X-D3(BJ) and def2-TZVP (def2-SVP on C and H past 12 atoms), with core potentials beyond Kr, and with diffuse s and p functions for an anion. Differences of its forces gave the harmonic vibrations. Hirshfeld's charges and spins rest on spherical, spin-restricted Hartree–Fock atoms in their ground configurations, with fractional fillings.", "search": "A neutral's shapes, conformers and spins were searched with the learned potential OrbMol-v2, and then with DFT. Each ion was relaxed in its likely spins, first in def2-SVP, from the neutral's structure, from forms that the potential proposed and, with up to 8 atoms, from stretched and bent ones. It's the lowest form that any start reached, even if its bonds changed. Other isomers weren't searched for, and may lie lower.", "energies": "Differences of single points on those structures, with all electrons and scalar relativity (X2C), in x2c-TZVPPall with diffuse s, p and d functions (on H, x2c-TZVPall with a diffuse s). Each electronic state is the lowest found in ωB97X-D3(BJ), and the other methods start from it. Open shells are unrestricted, and so is a singlet where that was found to lower it. The main method is ωB97M-V, whose VV10 term is added after convergence, and B2GP-PLYP is a double hybrid. Each species has the spin that is lowest in ωB97M-V, unless all three other functionals put another lower. PBE0, and r²SCAN more so, tend to spread a hole or an extra electron too widely, which makes such ions too stable. An anion counts only if it holds its electron, in ωB97M-V and at its own structure, since the energy of one that doesn't depends on the basis.", "CCSD(T)": "On BHandHLYP's determinant of the same state, in x2c-QZVPPall with diffuse s to f functions (on H, x2c-TZVPPall with diffuse s and p). The empty orbitals are cut to the natural ones with fillings over about 10⁻⁴, and MP2 adds the rest. The valence is correlated, with the outer core of groups 1 to 12 and the filled d shell of groups 13 and 14. It isn't extrapolated to a complete basis.", "shared_terms": "Every method's value includes the same spin–orbit shift, from two-component X2C with Boettger's screening, in a split-valence basis, with 30% exact and 70% non-collinear Slater exchange, whose spin part is scaled where a transition metal's spin would otherwise change. In tests that scaling itself lowered a state by up to 0.14 eV (2% of an ionisation energy), and which states had it isn't recorded. The shift can also miss much of a degenerate level's lowering, which matters most in small radicals of heavy metals. Adiabatic values and thresholds are for 0 K, with the same unscaled zero-point energies. Vertical ones have none. An affinity is positive where the anion lies below the neutral.", "neutrals_whose_search_was_refined_in_PBE0-D3(BJ)_in_dft": ["Mo(PhEt)", "PhEt"]}, "checks_against_measurements": ["On 24 measured vertical ionisation energies of transition metals' compounds (d⁰ and d¹⁰ halides and oxides, metallocenes and two carbonyls), ωB97M-V is off by a mean of 0.22 eV (2.3%), which passes the limit of 5% that was set beforehand, as do its trends. It had no case like this one, so this counts as unchecked.", "On 23 measured adiabatic ionisation energies of transition metals' compounds (small oxides, carbonyls, Cp compounds and three monofluorides), ωB97M-V is off by a mean of 0.22 eV (2.9%), which passes the limit of 5% that was set beforehand, as do its trends. It had no case like this one, so this counts as unchecked.", "On 36 measured adiabatic electron affinities of transition metals' compounds (mostly oxides and carbonyls, with only two halides), ωB97M-V is off by a mean of 0.20 eV (9.8%), which passes the limit of 12% that was set beforehand, as do its trends. It had no case like this one, so this counts as unchecked.", "On 14 measured vertical detachment energies (two thirds of them of metal halides' closed-shell anions), ωB97M-V is off by a mean of 0.13 eV (2.7%), but that is too few to judge. It gave no value for 1 more. Its mean signed error is -2.0%, and its largest is 0.22 eV. Its differences between related molecules are 17% off, and 5 of the 5 that are clearly not zero have the right sign. The other methods' mean errors are PBE0-D3(BJ) 11.1% on 14, r²SCAN-D4 15.0% on 14, B2GP-PLYP-D3(BJ) 5.4% on 14, CCSD(T) 1.2% on 14.", "On 16 measured thresholds of dissociative ionisation (of halomethanes, three hydrides and three carbonyls), ωB97M-V is off by a mean of 0.25 eV (2.1%), which passes the limit of 3% that was set beforehand, as do its trends. It had no case like this one, so this counts as unchecked.", "Vertical affinities and the other thresholds have no check of their own."], "check_of_the_search": "120 of these molecules, of up to 25 atoms, were drawn at random and calculated again from other starts, with twice the search. Of 63 main-group ones, 59 kept their ionisation energies and adiabatic affinity within 0.05 eV (about 0.5% of an ionisation energy), and in 1 a value changed by over 0.2 eV or only one search found the ion. Of 57 with a transition metal, 54 kept their ionisation energies and adiabatic affinity within 0.05 eV (about 0.5% of an ionisation energy), and in none a value changed by over 0.2 eV or only one search found the ion.", "check_in_a_second_code": "Psi4 1.11 repeated ωB97M-V's single points for 56 small molecules drawn at random, from its own first guess and with no search for the electronic state. Of 99 adiabatic ionisation energies and affinities, 88 agree within 0.02 eV (about 0.2% of an ionisation energy, or 1% of an affinity), and 9 differ by over 0.1 eV. In 8 of those Psi4's total energies are the higher, as they would be if it stopped in a higher state. The median difference is 0.3 meV. ", "doubts": ["Some of these results are doubtful; see the notes after them."], "ionisation": {"vertical_ionisation_energy": {"eV": {"ωB97M-V": 5.75, "PBE0-D3(BJ)": 5.66, "r²SCAN-D4": 5.65, "B2GP-PLYP-D3(BJ)": 5.81, "CCSD(T)": 5.8}, "agreement": "They agree on its sign, and span 0.16 eV (3% of ωB97M-V's).", "of_which_eV": {"spin–orbit": 0.01}}, "adiabatic_ionisation_energy": {"eV": {"ωB97M-V": 5.76, "PBE0-D3(BJ)": 5.67, "r²SCAN-D4": 5.64, "B2GP-PLYP-D3(BJ)": 5.79, "CCSD(T)": 5.77}, "agreement": "They agree on its sign, and span 0.15 eV (3% of ωB97M-V's).", "of_which_eV": {"zero-point": 0.02, "spin–orbit": 0.01}}, "the_ion's_relaxation_from_the_neutral's_structure_in_ωB97M-V_eV": -0.01, "the_orbital_that_is_emptied_in_ωB97M-V": {"percent_on": {"Mo 4d": 92}, "rms_radius_Å": 1.4, "without_that_electron_it_is_a": "doublet"}}, "attachment": {"vertical_electron_affinity": {"eV": {"ωB97M-V": 0.32, "PBE0-D3(BJ)": 0.49, "r²SCAN-D4": 0.56, "B2GP-PLYP-D3(BJ)": 0.52, "CCSD(T)": 0.61}, "agreement": "They agree on its sign, and span 0.29 eV (91% of ωB97M-V's).", "of_which_eV": {"spin–orbit": 0.0}}, "adiabatic_electron_affinity": {"eV": {"ωB97M-V": 0.38, "PBE0-D3(BJ)": 0.54, "r²SCAN-D4": 0.63, "B2GP-PLYP-D3(BJ)": 0.6, "CCSD(T)": 0.69}, "agreement": "They agree on its sign, and span 0.31 eV (82% of ωB97M-V's).", "of_which_eV": {"zero-point": 0.04, "spin–orbit": 0.0}}, "anion's_vertical_detachment_energy": {"eV": {"ωB97M-V": 0.34, "PBE0-D3(BJ)": 0.51, "r²SCAN-D4": 0.59, "B2GP-PLYP-D3(BJ)": 0.55, "CCSD(T)": 0.64}, "agreement": "They agree on its sign, and span 0.30 eV (88% of ωB97M-V's).", "of_which_eV": {"spin–orbit": 0.0}}, "the_ion's_relaxation_from_the_neutral's_structure_in_ωB97M-V_eV": -0.03, "the_extra_electron's_orbital_in_the_relaxed_anion_in_ωB97M-V": {"percent_on": {"Mo 5s": 75, "beyond the free atoms' filled and partly filled shells": 21}, "rms_radius_Å": 3.0, "without_that_electron_it_is_a": "singlet"}}, "breaking": {"a_threshold_is": "The least energy that an electron has to bring, for two parts at rest in their lowest forms. An ion can appear later than that, since no barrier or rate of breaking is calculated, and attachment happens only at the molecule's resonances, which aren't calculated either. A negative threshold means that the step gives out energy. To break a bond into neutrals or an ion pair, an electron usually has to excite the molecule first, which can take several eV more than the energy given. Only the breaks that are listed were calculated, and another, such as one within a ligand or the loss of H2 or HX, may need less.", "breaks": [{"parts": [{"species": "Mo", "name": "molybdenum atom", "spins": {"Mo": "septet", "Mo⁺": "sextet", "Mo⁻": "sextet"}, "in_ωB97M-V_eV": {"adiabatic ionisation energy": 6.91, "adiabatic electron affinity": 0.62}}, {"species": "PhEt", "name": "ethylbenzene", "spins": {"PhEt": "singlet", "PhEt⁺": "doublet"}, "in_ωB97M-V_eV": {"adiabatic ionisation energy": 8.57}, "notes": ["No form of PhEt⁻ was found that holds its electron and lies less than 1 eV above PhEt, in ωB97X-D3(BJ) and without zero-point energy."]}], "thresholds": [{"bond dissociation energy at 0 K": "Mo(PhEt) → Mo + PhEt", "eV": {"ωB97M-V": 1.23, "PBE0-D3(BJ)": 0.99, "r²SCAN-D4": 0.73, "B2GP-PLYP-D3(BJ)": 1.63, "CCSD(T)": 1.37}, "agreement": "They agree on its sign, and span 0.90 eV (73% of ωB97M-V's).", "of_which_eV": {"zero-point": -0.01, "spin–orbit": 0.02}}, {"dissociative ionisation": "e⁻ + Mo(PhEt) → Mo⁺ + PhEt + 2 e⁻", "eV": {"ωB97M-V": 8.14, "PBE0-D3(BJ)": 8.19, "r²SCAN-D4": 8.21, "B2GP-PLYP-D3(BJ)": 8.6, "CCSD(T)": 8.45}, "agreement": "They agree on its sign, and span 0.46 eV (6% of ωB97M-V's).", "of_which_eV": {"zero-point": -0.01, "spin–orbit": 0.02}, "dissociation_energy_of_Mo(PhEt)⁺_into_these_in_ωB97M-V_eV": 2.38}, {"dissociative ionisation": "e⁻ + Mo(PhEt) → Mo + PhEt⁺ + 2 e⁻", "eV": {"ωB97M-V": 9.8, "PBE0-D3(BJ)": 9.5, "r²SCAN-D4": 9.17, "B2GP-PLYP-D3(BJ)": 10.3, "CCSD(T)": 10.13}, "agreement": "They agree on its sign, and span 1.13 eV (12% of ωB97M-V's).", "of_which_eV": {"zero-point": -0.07, "spin–orbit": 0.02}, "dissociation_energy_of_Mo(PhEt)⁺_into_these_in_ωB97M-V_eV": 4.04}, {"dissociative attachment": "e⁻ + Mo(PhEt) → Mo⁻ + PhEt", "eV": {"ωB97M-V": 0.61, "PBE0-D3(BJ)": 0.64, "r²SCAN-D4": 0.41, "B2GP-PLYP-D3(BJ)": 1.07, "CCSD(T)": 0.67}, "agreement": "They agree on its sign, and span 0.66 eV (108% of ωB97M-V's).", "of_which_eV": {"zero-point": -0.01, "spin–orbit": 0.02}, "dissociation_energy_of_Mo(PhEt)⁻_into_these_in_ωB97M-V_eV": 0.99}, {"ion pair": "e⁻ + Mo(PhEt) → Mo⁻ + PhEt⁺ + e⁻", "eV": {"ωB97M-V": 9.18, "PBE0-D3(BJ)": 9.15, "r²SCAN-D4": 8.85, "B2GP-PLYP-D3(BJ)": 9.73, "CCSD(T)": 9.43}, "agreement": "They agree on its sign, and span 0.88 eV (10% of ωB97M-V's).", "of_which_eV": {"zero-point": -0.07, "spin–orbit": 0.02}}]}], "notes": ["In ωB97M-V the lowest dissociative ionisation here is e⁻ + Mo(PhEt) → Mo⁺ + PhEt + 2 e⁻, at 8.14 eV. It's the lowest in the other methods too."]}, "structures": [{"species": "Mo(PhEt)", "spin": "singlet", "in_ωB97X-D3(BJ)": {"parts": [{"part": "Mo", "count": 1, "Hirshfeld_charge_e": 0.41}, {"part": "PhEt", "count": 1, "distances_Å": {"Mo–C": [2.153, 2.156, 2.156, 2.156, 2.156, 2.159]}, "Hirshfeld_charge_e": -0.41}], "zero_point_energy_eV": 4.318, "atoms_Å": "Mo 0.000 0.000 0.000; C 1.866 -3.940 -1.602; C 1.010 -3.133 -0.621; C 0.989 -1.659 -0.952; C -0.005 -1.124 -1.840; C -0.040 0.278 -2.138; C 0.936 1.157 -1.564; C 1.943 0.630 -0.691; C 1.973 -0.772 -0.396; H 1.871 -5.012 -1.347; H 2.908 -3.581 -1.596; H 1.486 -3.833 -2.630; H 1.391 -3.270 0.406; H -0.024 -3.521 -0.624; H -0.782 -1.784 -2.237; H -0.841 0.683 -2.762; H 0.882 2.233 -1.753; H 2.656 1.305 -0.210; H 2.711 -1.163 0.312"}}, {"species": "Mo(PhEt)⁺", "spin": "doublet", "⟨S²⟩_in_ωB97M-V": 0.76, "spins_relaxed": ["doublet", "quartet", "sextet"], "starts_relaxed": {"by the learned potential": 40, "by DFT": 6}, "in_ωB97X-D3(BJ)": {"parts": [{"part": "Mo", "count": 1, "Hirshfeld_charge_e": 0.69, "Hirshfeld_spin": 0.96}, {"part": "PhEt", "count": 1, "distances_Å": {"Mo–C": [2.125, 2.149, 2.149, 2.165, 2.167, 2.188]}, "Hirshfeld_charge_e": 0.32, "Hirshfeld_spin": 0.04}], "zero_point_energy_eV": 4.339, "atoms_Å": "Mo 0.000 0.000 0.000; C -0.280 2.676 0.804; C 0.381 2.955 -0.557; C 0.611 1.615 -1.239; C 1.768 0.853 -0.875; C 1.788 -0.564 -1.083; C 0.673 -1.216 -1.689; C -0.475 -0.458 -2.064; C -0.502 0.959 -1.857; H -1.288 2.230 0.678; H 0.368 2.022 1.434; H -0.434 3.578 1.415; H -0.263 3.599 -1.173; H 1.336 3.482 -0.420; H 2.594 1.329 -0.342; H 2.635 -1.150 -0.719; H 0.656 -2.305 -1.769; H -1.363 -0.963 -2.450; H -1.416 1.516 -2.075"}}, {"species": "Mo(PhEt)⁻", "spin": "doublet", "⟨S²⟩_in_ωB97M-V": 0.75, "spins_relaxed": ["doublet", "quartet", "sextet"], "electronic_energies_of_other_low_spins_over_this_one_eV": {"quartet": {"ωB97M-V": 0.36, "PBE0-D3(BJ)": 0.29, "r²SCAN-D4": 0.2, "B2GP-PLYP-D3(BJ)": 0.5}}, "starts_relaxed": {"by the learned potential": 54, "by DFT": 7}, "in_ωB97X-D3(BJ)": {"parts": [{"part": "Mo", "count": 1, "Hirshfeld_charge_e": -0.17, "Hirshfeld_spin": 0.89}, {"part": "PhEt", "count": 1, "distances_Å": {"Mo–C": [2.164, 2.172, 2.172, 2.175, 2.175, 2.179]}, "Hirshfeld_charge_e": -0.83, "Hirshfeld_spin": 0.11}], "zero_point_energy_eV": 4.279, "atoms_Å": "Mo 0.000 0.000 0.000; C 1.870 -3.949 -1.608; C 1.023 -3.120 -0.635; C 1.003 -1.649 -0.977; C 0.004 -1.120 -1.861; C -0.038 0.280 -2.156; C 0.936 1.162 -1.588; C 1.949 0.639 -0.722; C 1.989 -0.762 -0.428; H 1.871 -5.021 -1.341; H 2.915 -3.596 -1.611; H 1.488 -3.852 -2.637; H 1.405 -3.246 0.393; H -0.014 -3.501 -0.627; H -0.783 -1.781 -2.240; H -0.855 0.686 -2.761; H 0.861 2.240 -1.755; H 2.651 1.320 -0.230; H 2.722 -1.148 0.287"}}], "notes_on_the_results": {"doubts": ["CCSD(T) is unsure, since its triples move it by 0.93 eV for e⁻ + Mo(PhEt) → Mo + PhEt⁺ + 2 e⁻ (and over 0.6 eV for 4 more thresholds)."]}, "run_times": ["ωB97X-D3(BJ) relaxations of a neutral species, with its vibrations, and its single points in four functionals and with spin–orbit coupling, and its ions at that structure, its Hartree–Fock orbitals and its dipole in small fields, in PySCF, 2 runs (18 to 19 atoms): 505 to 1,582 s each on 8 vCPUs (AMD EPYC).", "CCSD(T) in a quadruple-zeta basis, in PySCF, 4 runs (19 atoms): 1,695 to 11,446 s each on 32 vCPUs (AMD EPYC, Intel Xeon).", "CCSD(T) in a quadruple-zeta basis, in PySCF, with no result as it ran out of memory, 2 runs: 3,459 to 4,034 s each on 32 vCPUs (AMD EPYC).", "CCSD(T) in a quadruple-zeta basis, in PySCF, 2 runs (19 atoms): 11,330 to 14,287 s each on 60 vCPUs (Intel Xeon).", "search over the ions' shapes, conformers and spins, with the learned potential OrbMol-v2, 2 runs (18 to 19 atoms): 123 to 157 s each on 4 vCPUs (AMD EPYC).", "ωB97X-D3(BJ) relaxations of a cation, with its vibrations, and its single points in four functionals and with spin–orbit coupling, in PySCF, 2 runs (18 to 19 atoms): 676 to 2,904 s each on 8 vCPUs (AMD EPYC, Intel Xeon).", "ωB97X-D3(BJ) relaxations of an anion, with its vibrations, and its single points in four functionals and with spin–orbit coupling, in PySCF (19 atoms): 3,466 s on 8 vCPUs (Intel Xeon).", "ωB97X-D3(BJ) relaxations of a neutral species, with its vibrations, and its single points in four functionals and with spin–orbit coupling, and its ions at that structure, its Hartree–Fock orbitals and its dipole in small fields, in PySCF (1 atoms): 51 s on 4 vCPUs (AMD EPYC).", "CCSD(T) in a quadruple-zeta basis, in PySCF, 3 runs (1 atoms): 22 to 31 s each on 4 vCPUs (AMD EPYC).", "ωB97X-D3(BJ) relaxations of a cation, with its vibrations, and its single points in four functionals and with spin–orbit coupling, in PySCF (1 atoms): 43 s on 4 vCPUs (AMD EPYC).", "ωB97X-D3(BJ) relaxations of an anion, with its vibrations, and its single points in four functionals and with spin–orbit coupling, in PySCF (1 atoms): 40 s on 4 vCPUs (AMD EPYC).", "CCSD(T) in a quadruple-zeta basis, in PySCF, 3 runs (18 atoms): 738 to 4,545 s each on 16 vCPUs (AMD EPYC).", "ωB97X-D3(BJ) relaxations of an anion, in PySCF (18 atoms): 108 s on 8 vCPUs (AMD EPYC)."]}